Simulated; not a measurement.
{"formula": "Ga2SiSe", "space_group": "I-42d", "property": "piezoelectric response", "method": {"name": "r²SCAN, from the Berry phases and stresses of strained cells, the Born charges and the vibrations at Γ, at 0 K", "program": "dft", "known_error": "In our tests of r²SCAN on three crystals like wurtzite, d₃₃ was 2 to 20% from the measured one, and a soft crystal's coefficients, or those whose electrons' and atoms' parts largely cancel, can be much further off."}, "notes": ["The coefficients are the independent ones of one domain, in Voigt's notation, with x along a and y in the plane of a and b. e is for a held strain, and d for a free crystal.", "The remaining notes are on the crystal's structure and ground state.", "The gap in r²SCAN is typically 20 to 30% too narrow, by our tests."], "structure": {"cell": {"a": 5.679, "c": 11.481}, "sites": [["Ga", "8d", 0.2233, 0.25, 0.125], ["Si", "4a", 0, 0, 0], ["Se", "4b", 0, 0, 0.5]], "relaxed_in": "r²SCAN", "starting_structure": "a calculated one from the Alexandria database"}, "values": {"largest_longitudinal_e_C_per_m2": 0.46, "largest_longitudinal_d_pC_per_N": 4.8, "largest_shear_d_pC_per_N": 8.5, "size_of_hydrostatic_d_pC_per_N": 0.0, "largest_longitudinal_g_mV_m_per_N": 37.0, "largest_thickness_coupling_k2_percent": 1.3, "largest_shear_thickness_coupling_k2_percent": 2.7, "largest_clamped_film_e31f_C_per_m2": 0.4, "largest_harvesting_figure_GPa": 1.3, "e_C_per_m2": {"e14": 0.4, "e36": 0.39}, "d_pC_per_N": {"d14": 8.5, "d36": 7.8}, "elastic_constants_GPa": {"C11": 98.0, "C12": 48.9, "C13": 45.0, "C33": 103, "C44": 47.4, "C66": 50.2}}, "ground_state": {"method": "r²SCAN", "program": "dft", "energy_above_hull_meV_per_atom": 37, "magnetic_order": "none"}, "notes_on_the_results": {"notes": ["The longitudinal e is largest in size along (x, y, z) = (0.58, 0.58, 0.58), at +0.46 C/m². Of that, +0.97 comes from the electrons with the atoms held, and −0.51 from the atoms' shifts.", "A plate's most nearly longitudinal thickness vibration has a coupling k² of up to 1.3%, with the plate's normal along (x, y, z) = (0.58, 0.58, 0.58). Along it, the static permittivity with the cell held is 14.3, and the stiffness against stretching is 128 GPa. A shear thickness vibration's k² is up to 2.7%, with the normal along the lattice's [110]. Its motion is along (x, y, z) = (0.00, 0.00, 1.00), with an e of 0.40 C/m² in size and a stiffness at zero field of 47.4 GPa. The static permittivity along that normal is 14.1.", "In a film that its substrate holds in the plane, the transverse coefficient e₃₁,f, which is the charge on its faces for a stretch in the plane, is up to 0.40 C/m² in size, with the film's normal along a. With that normal, e₃₁,f is −0.40 C/m² for a stretch along (x, y, z) = (0.00, 0.71, −0.71), against +0.40 for one across that. Of the −0.40, −0.84 comes from the electrons with the atoms held, and +0.44 from the atoms' shifts, to which the vibration at 188 cm⁻¹ (68% Se and 31% Ga, by kinetic energy) gives +0.28. The harvesting figure e₃₁,f²/ε is up to 1.3 GPa, with the normal along a, where the film's relative permittivity is 14.1.", "In size, the largest longitudinal d is 4.8 pC/N, along (x, y, z) = (0.58, 0.58, 0.58). The largest voltage coefficient g of a plate with electrodes on its faces, which is d over the free crystal's permittivity, both along its normal, is 37.0 mV m/N, along (x, y, z) = (0.58, 0.58, 0.57). The largest shear coefficient of any cut is 8.5 pC/N in size, with the field along a, and the shear in the plane normal to the field. The crystal isn't polar, so an equal pressure on all sides gives no polarisation."]}, "run_times": {"this_property": ["r²SCAN DFPT Γ-point phonons, permittivity and Born charges with their ground state (8 atoms, 147 k-points, further k-points of its own for the field's response): 42 s on 16 vCPUs (AMD EPYC).", "r²SCAN single point with Berry-phase polarisation, 5 runs (8 atoms, 6×6×6 k-mesh): 37 to 68 s each on 4 vCPUs (AMD EPYC), summing to 4.4 min.", "Together these used 29 vCPU-minutes."]}}